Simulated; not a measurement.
{"formula": "K3BiZn2O6", "space_group": "C2/m", "property": "spin–orbit splittings at the band edges", "method": {"name": "r²SCAN with spin–orbit coupling", "program": "dft", "known_error": "In our tests on 11 semiconductors with no atom heavier than tellurium, r²SCAN's split-off energies were typically 5% under the measured ones (in Carrier and Wei, arXiv:cond-mat/0403409), while its gaps are usually too narrow, and its spin splittings have had only one test against measurement (Sakano et al., arXiv:1205.3005)."}, "notes": ["The bands, and so the gap, were made self-consistent with spin–orbit coupling, with no atom moved.", "The crystal has an inversion, which with time reversal keeps every level twofold, so no band's spins are split.", "Coordinates of k are in the reciprocal axes of the conventional cell.", "The remaining notes are on the crystal's structure and ground state.", "The gap of an oxide of Zn, Cd, In or tetravalent Sn in r²SCAN is often half the real one."], "structure": {"cell": {"a": 5.575, "b": 9.713, "c": 6.329, "beta": 106.79}, "sites": [["K", "2a", 0, 0, 0], ["K", "4g", 0, 0.3251, 0], ["Bi", "2d", 0, 0.5, 0.5], ["Zn", "4h", 0, 0.1664, 0.5], ["O", "4i", 0.2371, 0, 0.687], ["O", "8j", 0.2255, 0.3374, 0.6818]], "relaxed_in": "r²SCAN", "starting_structure": "a calculated one from the Alexandria database"}, "values": {"r²SCAN_gap_without_the_coupling_eV": 1.82, "r²SCAN_gap_with_the_coupling_eV": 1.84, "valence_top_at": "near k = (0.35, 0.98, −0.02)", "conduction_bottom_at": "Γ", "valence_spin_splitting_meV": 0, "valence_spin_splitting_coefficient_α_eV_Å": 0, "conduction_spin_splitting_meV": 0, "conduction_spin_splitting_coefficient_α_eV_Å": 0}, "ground_state": {"method": "r²SCAN", "program": "dft", "energy_above_hull_meV_per_atom": 32, "magnetic_order": "none"}, "notes_on_the_results": {"notes": ["Without the coupling, neither edge is a threefold level that lies clear of the other bands, so no split-off energy is given."]}, "run_times": {"this_property": ["r²SCAN+SOC single point with band energies (12 atoms, 4×4×4 k-mesh, with a search for the band edges over many further k-points): 8 s on 16 vCPUs (Intel Xeon)."]}}